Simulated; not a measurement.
{"formula": "La3Pt7B2", "space_group": "R-3m", "property": "plasma frequency and Fermi velocity", "method": {"name": "r²SCAN", "program": "The DFT code and BoltzTraP2 26.3.1", "known_error": "In our tests on 28 metals, its plasma frequencies missed the measured ones by 13% in the median and were mostly too high, most of all in the magnets Fe and FeSn, at 1.7 and 2.6 times the measured."}, "notes": ["BoltzTraP2 interpolated the bands from 290 irreducible k-points. The sums over the Fermi surface are at 300 K, without spin–orbit coupling. The plasma frequency is Drude's, unscreened. All electrons are taken to have one mean free path λ, which isn't calculated. Correlations that make electrons heavier are left out."], "values": {"plasma_frequency_eV": 3.26, "rms_fermi_velocity_1e5_m_per_s": 4.46, "resistivity_times_mean_free_path_1e-16_ohm_m2": 21.5, "lowest_plasma_frequency_eV": 2.87, "highest_plasma_frequency_eV": 3.93, "resistivity_times_mean_free_path_along_best_axis_1e-16_ohm_m2": 15.7, "resistivity_times_mean_free_path_along_worst_axis_1e-16_ohm_m2": 26.5}, "structure": {"cell": {"a": 5.575, "c": 23.289}, "sites": [["La", "3a", 0, 0, 0], ["La", "6c", 0, 0, 0.1451], ["Pt", "3b", 0, 0, 0.5], ["Pt", "18h", 0.1661, 0.8339, 0.3992], ["B", "6c", 0, 0, 0.3306]], "relaxed_in": "r²SCAN", "starting_structure": "a calculated one from the Alexandria database"}, "ground_state": {"method": "r²SCAN", "program": "dft", "energy_above_hull_meV_per_atom": 70, "magnetic_order": "none"}, "notes_on_the_results": {"notes": ["The plasma frequency is 2.87 eV in the ab plane and 3.93 along c, with a root mean square of 3.26. On their own k-mesh, these sums have 0.36 states per eV and atom at the Fermi level.", "The resistivity times λ is 26.5 × 10⁻¹⁶ Ω m² in the ab plane and 15.7 along c, with a harmonic mean of 21.5."]}, "run_times": {"this_property": ["r²SCAN single point with band energies (12 atoms, 196 k-points, bands at 48 k-points): 26 s on 4 vCPUs (Intel Xeon).", "r²SCAN single point with band energies, 4 runs (12 atoms, 196 k-points): from 17 s to 30 s (both of those: bands at 320 k-points) on 16 vCPUs (Intel Xeon), summing to 96 s.", "BoltzTraP2, band interpolation and Boltzmann transport, 3 runs (12 atoms, 6 bands): from 3 s (48 irreducible k-points) to 3 s (290 irreducible k-points) on 4 vCPUs (AMD EPYC), summing to 9 s.", "Together these used 28 vCPU-minutes."]}}